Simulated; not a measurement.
{"formula": "K2Se", "space_group": "Fm-3m", "property": "the gap and the moments in a hybrid functional", "method": {"name": "a hybrid functional, starting from the crystal as relaxed in r²SCAN+rVV10", "program": "dft", "settings": {"hybrid": "r2SCANh"}, "run_in": "r²SCANh", "as_run": ["The DFT code calculated the crystal as relaxed in r²SCAN+rVV10, with no atom moved, in r²SCANh, which has 10% exact exchange at every range, with the rest of exchange and correlation from r²SCAN."], "in_general": "Bands and any moments are made self-consistent in the hybrid from the ground state's magnetic order, with atoms held and without spin–orbit coupling. The less a crystal screens, the more exact exchange it needs. In our tests against 125 nonmagnetic solids' measured gaps, HSE06 was mostly nearer where PBE0 gave under 5 eV, which averaged 0.5 too wide. PBE0 was nearer above. Beyond 6.5 eV both fell short. The DFT code gives the levels and the moments, and our own scripts find the band edges among them."}, "notes": ["The DFT code calculated the crystal as relaxed in r²SCAN+rVV10, with no atom moved, in r²SCANh, which has 10% exact exchange at every range, with the rest of exchange and correlation from r²SCAN."], "structure": {"cell": {"a": 7.628}, "sites": [["K", "8c", 0.25, 0.25, 0.25], ["Se", "4a", 0, 0, 0]], "relaxed_in": "r²SCAN+rVV10", "starting_structure": "a measured one from the Crystallography Open Database"}, "values": {"band_gap_by_r²SCANh_in_eV": 3.11}, "notes_on_the_results": {"notes": ["Band gap (r²SCANh): 3.11 eV, indirect, from X to Γ. The least direct gap is 3.26 eV, at Γ. r²SCAN+rVV10's own gap is 2.49 eV, and its least direct gap is 2.64 eV."]}, "run_times": {"this_calculation": ["r²SCANh single point with band energies (3 atoms, 5×5×5 k-mesh, bands at 4 k-points): 26 s on 16 vCPUs (AMD EPYC)."]}}